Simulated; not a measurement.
{"formula": "CsReO4", "space_group": "I4_1/amd", "property": "band gap under pressure", "method": {"name": "r²SCAN, from cells of slightly less and more volume with the shape and atoms relaxed, at 0 K", "program": "dft", "known_error": "In our tests of r²SCAN on nine mostly stiff crystals without moments, the gap's dE/d ln V was on average 1.0 eV from the measured one and its dE/dP 7 meV per GPa, though a soft crystal's error per GPa can be many times that."}, "notes": ["The slopes leave out spin–orbit coupling, which can change them.", "The remaining notes are on the crystal's structure and ground state.", "A real form can lie above another if it is made at high pressure or temperature. DFT can also misrank two forms, as r²SCAN puts rutile above anatase, and hcp Co above bcc.", "The gap in r²SCAN is typically 20 to 30% too narrow, by our tests."], "caution": "Some of these results are doubtful; see the notes after them.", "structure": {"origin_choice": 2, "cell": {"a": 5.912, "c": 14.749}, "sites": [["Cs", "4a", 0, 0.75, 0.125], ["Re", "4b", 0, 0.25, 0.375], ["O", "16h", 0, 0.0101, 0.3079]], "relaxed_in": "r²SCAN", "starting_structure": "a calculated one from the Materials Project"}, "values": {"gap_slope_with_pressure_meV_per_GPa": -18.5, "gap_slope_with_log_volume_eV": 0.34, "least_direct_gap_slope_with_log_volume_eV": 0.34, "hydrostatic_bulk_modulus_GPa": 18.3}, "ground_state": {"method": "r²SCAN", "program": "dft", "energy_above_hull_meV_per_atom": 10, "band_gap_eV": 4.82, "band_gap_with_spin_orbit_eV": 4.81, "magnetic_order": "none"}, "notes_on_the_results": {"notes": ["With 2% less and more volume (steps of 0.02 in ln V), and the shape and atoms relaxed, the pressure changes by +0.39 and −0.34 GPa, which is a bulk modulus of 18.3 GPa. Each 1% of volume changes a by 0.41% and c by 0.18%.", "The r²SCAN gap changes by −6 meV when squeezed and by +7 meV when stretched, so dE/d ln V is 0.34 eV and dE/dP is −18.5 meV per GPa.", "The gap stays direct, so the least direct gap has nearly the same slope.", "A small strain leads to a lower energy, so the structure may be unstable, and these results are for it with its symmetry kept.", "A slope of under 1 eV in the volume is within the method's error, so even its sign is unsure.", "The remaining notes are on the crystal's structure and ground state.", "The crystal lies 10 meV per atom above another structure of this formula, one from the Materials Project in space group Pnma."]}, "run_times": {"this_property": ["r²SCAN relaxation in a fixed cell, 5 runs (12 atoms, 147 k-points): from 5 s (2 steps) to 10 s (4 steps) on 16 vCPUs (AMD EPYC), summing to 35 s.", "r²SCAN single point with band energies, 3 runs (12 atoms, 32 k-points, bands at 31 k-points): 9 to 10 s each on 4 vCPUs (AMD EPYC), summing to 29 s.", "Together these used 11 vCPU-minutes."]}}